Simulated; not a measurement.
{"formula": "Ba2GaAmSe5", "space_group": "P-1", "property": "relaxed structure and formation energy", "method": {"name": "r²SCAN+rVV10", "program": "dft", "known_error": "On compounds of Pa to Cm in our tests, with or without rVV10, it missed over 50 measured formation enthalpies by 0.07 to 0.08 eV per atom and 147 volumes by 2.2% on average."}, "notes": ["DFT took every step of the relaxation. No distortion of lower symmetry was looked for, except any that an order of spins or orbitals brings, so the crystal may be unstable against one.", "The values with spin–orbit coupling rest on a further run, with no atom moved and the spins started along c. All the others leave it out. With Pa to Cm we haven't tested the coupling's effect on the formation energy against measurement, and it can differ much between functionals and between programs.", "The hull is built from a list of measured and predicted phases of these elements, in the same method. Most of those were relaxed by a learned potential and then loosely by DFT, which in a few left the potential's cell as it was.", "In our tests the cohesive energies of Th to Cm missed by up to 1 eV per atom.", "The density takes Am's mass number as 243.", "A label such as Ba1 counts that element's sites, in the structure's order.", "Our list of phases has no other structure of this formula, so none was compared.", "Nearly all the compounds of Am from which the hull is built are copies of like elements' compounds, so a missing competing phase is likelier than usual.", "A partly filled 5f shell has several states in r²SCAN, and a calculation can end in one that is up to 0.1 eV per atom above the lowest, with another gap and another ranking of the magnetic orders. In our tests against measurement, r²SCAN bound trivalent americium too weakly, by about 0.8 eV for each Am atom, and tetravalent by 0.4. So it can make americium divalent where it really isn't.", "The moments on americium are the spins alone, without the orbital moment. In trivalent americium, the usual kind, the orbital moment cancels the spin, so americium may really have no moment.", "Americium has no stable isotope, so this crystal is radioactive.", "r²SCAN+rVV10 can give a metal moments that are too large, or that the real one lacks, and can choose the wrong order."], "caution": "Some of these results are doubtful; see the notes after them.", "structure": {"cell": {"a": 7.225, "b": 8.828, "c": 9.476, "alpha": 103.77, "beta": 102.2, "gamma": 107.85}, "sites": [["Ba", "2i", 0.1321, 0.4765, 0.2928], ["Ba", "2i", 0.1588, 0.9912, 0.2935], ["Ga", "2i", 0.3023, 0.3693, 0.6851], ["Am", "2i", 0.4988, 0.2358, 0.9975], ["Se", "2i", 0.0154, 0.7615, 0.5076], ["Se", "2i", 0.199, 0.9089, 0.9404], ["Se", "2i", 0.2034, 0.405, 0.9231], ["Se", "2i", 0.4754, 0.6475, 0.6809], ["Se", "2i", 0.4852, 0.1832, 0.6778]], "relaxed_in": "r²SCAN+rVV10", "before_relaxation": {"source": "a guess, made by putting other elements into another crystal's structure, with its cell estimated from like compounds, by learned potentials and a fit to DFT's volumes", "space_group": "P-1", "cell": {"a": 7.395, "b": 8.803, "c": 9.551, "alpha": 103.62, "beta": 102.95, "gamma": 107.43}, "sites": [["Ba", "2i", 0.1343, 0.4784, 0.2927], ["Ba", "2i", 0.1599, 0.9904, 0.2949], ["Ga", "2i", 0.3044, 0.3711, 0.687], ["Am", "2i", 0.4972, 0.2307, 0.9976], ["Se", "2i", 0.0112, 0.7596, 0.5078], ["Se", "2i", 0.202, 0.9097, 0.9451], ["Se", "2i", 0.2072, 0.4061, 0.9226], ["Se", "2i", 0.4829, 0.6495, 0.6853], ["Se", "2i", 0.4884, 0.1857, 0.6813]]}}, "values": {"formation_energy_eV_per_atom": -1.817, "energy_above_hull_meV_per_atom": 8, "cohesive_energy_eV_per_atom": 4.44, "band_gap_eV": 0.0, "states_at_fermi_level_per_eV_per_atom": 0.21, "unenhanced_sommerfeld_coefficient_mJ_per_K2_per_mol_of_atoms": 0.49, "density_g_per_cm3": 6.14, "volume_Å3_per_atom": 29.54, "magnetic_order": "ferromagnetic", "kind_of_order_is_decided_in_this_method": false, "net_moment_μB_per_formula_unit": 6.0, "formation_energy_with_spin_orbit_eV_per_atom": -1.826, "band_gap_with_spin_orbit_eV": 0.0, "states_at_fermi_level_with_spin_orbit_per_eV_per_atom": 0.26, "dimensions_of_bonding": 3, "is_polar": false, "nearest_neighbours_Å": {"Ga–Se": 2.35, "Am–Se": 2.87, "Ba–Se": 3.24}, "neighbours": {"Ba1 and Ba2": "8 Se at 3.24 to 3.63 Å [more Se from 4.26 Å]", "Ga": "4 Se (1 at 2.35, 2 at 2.40 and 1 at 2.49 Å) [GaSe₄ tetrahedron, angles 103 to 118°]", "Am": "6 Se at 2.87 to 3.04 Å [AmSe₆ octahedron, angles 80 to 97°]", "Se1": "1 Ga at 2.35 Å and 4 Ba at 3.24 to 3.30 Å", "Se2": "2 Am at 2.87 and 2.88 Å (93° apart) and 3 Ba (1 at 3.35, 1 at 3.37 and 1 at 3.50 Å)", "Se3": "1 Ga at 2.49 Å, 2 Am at 3.02 and 3.04 Å and 3 Ba (1 at 3.41, 1 at 3.46 and 1 at 3.59 Å)", "Se4 and Se5": "1 Ga at 2.40 Å, 1 Am at 2.92 to 2.93 Å and 3 Ba at 3.31 to 3.63 Å"}, "shortest_distances_of_other_pairs_Å": {"Ga–Am": 3.62, "Ba–Ga": 3.81}, "lowest_mixture_of_other_formulas": [{"formula": "Ba5Ga2Se8", "space_group": "Cmce", "share_of_atoms": 0.37, "formation_energy_eV_per_atom": -1.884, "structure_is_from": "the Materials Project"}, {"formula": "Am3Se4", "space_group": "I-43d", "share_of_atoms": 0.259, "formation_energy_eV_per_atom": -2.002, "structure_is_by_analogy": true}, {"formula": "Ba2GaSe4", "space_group": "P2_1/c", "share_of_atoms": 0.259, "formation_energy_eV_per_atom": -1.69, "structure_is_from": "the Materials Project"}, {"formula": "Ba2Ga2Se5", "space_group": "Pbca", "share_of_atoms": 0.111, "formation_energy_eV_per_atom": -1.531, "structure_is_by_analogy": true}], "energy_above_that_mixture_meV_per_atom": 8}, "notes_on_the_results": {"notes": ["The states at the Fermi level are averaged over about 0.1 eV. Its bands overlap so little that this average may be what gives it most of them, so they and the Sommerfeld coefficient are only rough.", "Through its 8 Se, Ba1 shares faces with 2 Ba, edges with 5 Ba, 3 Ga and 3 Am, and corners with 2 Ba, 1 Ga and 3 Am. Through its 8 Se, Ba2 shares faces with 2 Ba, edges with 5 Ba, 2 Ga and 3 Am, and corners with 2 Ba, 2 Ga and 3 Am. Through its 4 Se, Ga shares edges with 5 Ba and 2 Am, and corners with 3 Ba. Through its 6 Se, Am shares edges with 6 Ba, 2 Ga and 2 Am, and corners with 6 Ba.", "The formation energy is relative to bcc Ba, α-Ga, double hcp Am (antiferromagnetic in r²SCAN+rVV10, unlike the real metal) and trigonal Se.", "The relaxed crystal is itself among the listed phases, one built by analogy with a form of Ba₂SmGaSe₅.", "The magnetic order is undecided, since the lowest states are too close to rank with confidence.", "It has no gap, as the valence and conduction bands overlap, by at least 0.05 eV. r²SCAN puts the filled 5f levels of americium too high and the empty ones too low, which can close a gap, and then makes its magnetic order unreliable.", "With spin–orbit coupling it has no gap, as the valence and conduction bands, of both spins together, overlap by at least 0.04 eV. Without it there is none, as they overlap by at least 0.05 eV. The two overlaps come from different k-points, so a change in them needn't all be the coupling's."]}, "run_times": {"relaxation_and_ground_state": ["r²SCAN+rVV10 single point, 22 runs (spin-polarised): from 76 s (18 atoms, 18 k-points) to 14 min (18 atoms, 288 k-points) on 16 vCPUs, summing to 99 min.", "r²SCAN+rVV10 single point, 3 runs (36 atoms, 144 k-points, spin-polarised): 9.1 to 21 min each on 32 vCPUs (Intel Xeon), summing to 47 min.", "r²SCAN+rVV10 relaxation (18 atoms, 80 k-points, spin-polarised, 7 steps): 33 min on 16 vCPUs (Intel Xeon).", "r²SCAN+rVV10 single point with band energies, 4 runs (18 atoms, 288 k-points, spin-polarised): from 4.4 min (bands at 23 k-points) to 19 min (bands at 277 k-points) on 16 vCPUs, summing to 44 min.", "r²SCAN+rVV10 single point with density of states (18 atoms, 36 k-points, 288-point k-mesh for the density of states, spin-polarised): 4.2 min on 16 vCPUs (Intel Xeon).", "r²SCAN+rVV10+SOC single point with density of states (18 atoms, 36 k-points, 288-point k-mesh for the density of states): 54 min on 16 vCPUs (Intel Xeon).", "r²SCAN+rVV10+SOC single point with band energies (18 atoms, 36 k-points, bands at 20 k-points): 11 min on 16 vCPUs (Intel Xeon).", "Together these used 91 vCPU-hours."]}}